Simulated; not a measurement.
{"formula": "Ca2MnIr2", "space_group": "Immm", "property": "orbital make-up of the electronic states", "method": {"name": "r²SCAN, with Löwdin's projections of the states", "program": "our DFT code", "known_error": "In our tests on 61 crystals, our DFT code and VASP agreed within 0.05 eV on a centre and 1 point on a share nine times in ten, but another choice of orbitals often changes a share by 10 to 60% of itself, and typically moves a centre by 0.1 eV, or by 0.3 for an early metal's d and 0.7 for a metal's p."}, "notes": ["Our DFT code projects the states on free atoms' orbitals, made orthogonal by Löwdin's method, and our own script averages over energy, so counts and shares are approximate.", "A shell's centre is the mean energy of the middle 80% of its filled states, over all its element's atoms, and its marks are the means around their 10% and 90% points. Its count includes its share of the bonds, so a formally empty shell has one too.", "Energies are from the Fermi level, and states are counted down to −12 eV. A shell may have gaps between its marks, so its centre is a mean and needn't be a level. Weight in a distant band can pull a mark far out, and the centre too.", "Densities of states are of both spins, and are converged to about 5%, except beside narrow peaks and in dips. Those at the Fermi level are averaged over about 0.1 eV, so beside a steep edge they take in its tail.", "The rest of the states lies in shells that aren't named, such as most elements' outer s, or in no orbital, as between the atoms. Most metals' empty p shells aren't projected on, so their neighbours' counts and shares take in part of that weight.", "The empty d shell of Ca is projected on for the shares, and not for the counts.", "The d shell of Ca is wide enough to take in part of the neighbours' states, so its weight at the Fermi level can be too high.", "These states are calculated without spin–orbit coupling, which would split Ir 5d.", "The remaining notes are on the crystal's structure and ground state.", "r²SCAN can give a metal moments that are too large, or that the real one lacks, and can choose the wrong order."], "values": {"filled_shells": {"Mn 3d": {"electrons_per_atom": 5.5, "centre_eV": -3.11, "lower_mark_eV": -4.2, "upper_mark_eV": -1.2}, "Ir 5d": {"electrons_per_atom": 8.4, "centre_eV": -2.49, "lower_mark_eV": -4.1, "upper_mark_eV": -0.9}}, "states_at_the_fermi_level_per_eV_per_atom": 0.46, "mean_states_per_eV_per_atom_in_ranges_from_the_fermi_level": {"−1.5 to 0 eV": 0.65, "−0.3 to 0 eV": 0.67, "0 to 0.3 eV": 0.54, "0 to 1.5 eV": 0.62}, "shares_at_the_fermi_level_percent": {"Ir 5d": 44, "Ca 3d": 17, "Mn 3d": 11, "the rest": 28}, "states_at_the_fermi_level_per_eV_per_atom_of_its_element": {"Ca 3d": 0.2, "Mn 3d": 0.25, "Ir 5d": 0.51}}, "structure": {"cell": {"a": 4.237, "b": 5.432, "c": 8.996}, "sites": [["Ca", "4i", 0, 0, 0.3006], ["Mn", "2b", 0, 0.5, 0.5], ["Ir", "4g", 0, 0.2648, 0]], "relaxed_in": "r²SCAN", "starting_structure": "a calculated one from the Alexandria database"}, "ground_state": {"method": "r²SCAN", "program": "our DFT code", "energy_above_hull_meV_per_atom": 0, "magnetic_order": "ferrimagnetic"}, "notes_on_the_results": {"notes": ["Within 1.5 eV of the Fermi level the density of states, per eV and atom and averaged over about 0.1 eV, is highest (1.32) at the lower end of that range. Within 1.5 eV of the Fermi level it is lowest (0.46) at the Fermi level."]}, "run_times": {"this_property": ["Our DFT code, r²SCAN single point with density of states, 2 runs (10 atoms, 294 k-points, 1,440-point k-mesh for the density of states, spin-polarised): 1.7 min each on 16 vCPUs (AMD EPYC).", "Of these, the runs added for the analysis of the shells (methods run: r²SCAN) used 27 vCPU-minutes.", "Of these, the runs added for the analysis of the Fermi level (methods run: r²SCAN) used 27 vCPU-minutes.", "A calculation may also rest on runs that weren't added for it."]}}